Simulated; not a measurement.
{"fragment": "CCCHCHCCO", "formula": "C6H2O", "face": "Mo(111)", "about": "Part of a network of reactions for the thermal atomic layer deposition of Mo on itself. The slab was cut from the crystal at rev-vdW-DF2's lattice (a = 3.149 Å), and is 9.7 Å thick, with its lowest 50% of atoms held. In rev-vdW-DF2 its surface energy is 8% above that of the lowest face that was tried, (110). In rev-vdW-DF2's tests of this slab with Cl, CO and an adatom, a finer k-mesh than the energies' moved an energy of adsorption by up to 0.03 eV (1.5%), a wider cell (where the site was the same) by 0.010 eV (0.6%), and more held layers by 0.06 eV (3.7%), where the percentages are of those energies' mean size.", "method": "Plane-wave PAW DFT. rev-vdW-DF2 made the structures and vibrations, from starts that learned potentials proposed, and r²SCAN+rVV10, optB88-vdW and RPBE are single points on those structures. optB88-vdW is close kin to rev-vdW-DF2, so their agreement shows little, and RPBE has no dispersion, so it binds large fragments too weakly. A star marks what is adsorbed. Each fragment is alone in its cell on a clean face, where a film that grows is crowded and rough. Energies are electronic, with no zero-point energy unless they say so. The slab is Mo84, with its lowest 42 atoms held, in a cell of 1.20 nm² by 25 Å, with a dipole correction. Its k-mesh is 2×2 shifted for structures and 3×3 shifted for energies, which are extrapolated from a Gaussian smearing of 0.2 eV. Each energy had a search for lower electronic states. rev-vdW-DF2's also tested for a magnet, and the other methods have spin only where it found one. Free molecules and solids were relaxed in rev-vdW-DF2 too, in cells and meshes of their own, and each method has one cutoff for them and the slab. Atoms count as bonded within 1.22 times the sum of their covalent radii plus 0.1 Å, and hollows of different stacking aren't told apart. Wavenumbers are with the slab held still, so by the reduced mass the stretch of a bond to one of its atoms is too low, by up to about half where that atom is much the lighter.", "search": "The learned potential PET-MAD relaxed 112 starts, which were made by docking it at random sites. It then tried 96 changes to the lowest. Another learned potential relaxed 144 more starts. DFT relaxed 2 of the proposed structures.", "known_errors": ["Against 9 binding energies of H, O and small molecules on Ru, Rh and Ir, derived from measurements, the mean absolute error was 0.33 eV (29% of the mean size) in rev-vdW-DF2, 0.49 (43%) in r²SCAN+rVV10, 0.33 (29%) in optB88-vdW and 0.29 (25%) in RPBE. In rev-vdW-DF2, all of them were too strong. RPBE's error is mostly that of NH₃ and two alkanes, which it binds too weakly or not at all. In rev-vdW-DF2, 7 differences between them of over 0.2 eV (0.61 on average) were 25% off, and 100% had the right sign. So rev-vdW-DF2 missed our pass mark (0.2 eV and 25%, with differences under 50% off and 85% right in sign). Trends between faces are barely tested. No measured case had a halogen, a precursor or a large ligand, or was on Mo or a compound.", "A random 75 early fragments were searched again, about three times as hard and from another seed. In rev-vdW-DF2 that found a state over 0.1 eV lower (3% of a mean formation energy) in 6 of them, by at most 0.8 eV. The larger ones among them had had about 50 to 65 starts on PET-MAD, where later ones have 112."], "first_starts_that_became_something_else_on_PET-MAD": {"cyclo[C(O)CCCHCHC]*": 2, "CHCHCCO* + C2*": 2, "CCCHCHCC* + O*": 2, "CCCHCCCO* + H*": 1, "others": 1}, "formation_energy_eV": {"reaction": "6 CH4(g) + H2O(g) → CCCHCHCCO* + 12 H2(g)", "rev-vdW-DF2": 4.41, "r²SCAN+rVV10": 5.16, "optB88-vdW": 4.65, "RPBE": 6.85, "range": "2.44 eV, 46% of their mean size (0.75 eV without RPBE)", "signs": "agree"}, "in_rev-vdW-DF2": {"bonded": "C to 4 Mo (×4); C to 1 Mo (×2); O to 1 Mo", "bonds_to_the_slab_Å": {"C1–Mo(s)": [2.18, 2.22, 2.22, 2.24], "C2–Mo(s)": [2.27, 2.29, 2.46, 2.52], "C3–Mo(s)": [2.32], "C5–Mo(s)": [2.32], "C7–Mo(s)": [2.21, 2.33, 2.48, 2.51], "C8–Mo(s)": [2.29, 2.29, 2.4, 2.45], "O9–Mo(s)": [2.02]}, "own_bonds_Å": {"C1–C2": 1.45, "C2–C3": 1.45, "C3–H4": 1.09, "C3–C5": 1.43, "C5–H6": 1.09, "C5–C7": 1.45, "C7–C8": 1.48, "C8–O9": 1.35}, "bader_charge_e": -3.16, "bader_charges_e": {"C1": -0.9, "C2": -0.52, "C3": -0.14, "H4": 0.05, "C5": -0.14, "H6": 0.07, "C7": -0.56, "C8": 0.02, "O9": -1.05}, "work_function_eV": {"clean": 4.27, "with_it": 4.38}, "d_band_centre_of_the_bonded_atoms_when_clean_eV": -0.17, "largest_move_of_a_slab_atom_Å": 0.14, "wavenumbers_cm-1": "194 219 257 300 319 325 352 367 397 416 460 488 522 650 709 764 827 842 932 1053 1086 1125 1172 1315 1337 3040 3056", "poses_and_their_eV_above_it_on_the_structures_mesh": [["C to 4 Mo (×4); C to 1 Mo (×2); O to 1 Mo", 0.0], ["C to 4 Mo (×3); C to 1 Mo (×2); C to 3 Mo; O to 2 Mo", 0.64]], "structure_Å": "C1 0.00 0.00 0.51; C2 1.05 -0.97 0.78; C3 2.03 -0.96 1.85; H4 1.96 -0.22 2.66; C5 3.09 -1.91 1.87; H6 3.82 -1.90 2.68; C7 3.22 -2.90 0.80; C8 4.36 -3.84 0.77; O9 5.39 -3.68 1.65; Mo(s) 0.89 -0.11 -1.52; Mo(s) -1.79 0.36 -0.68; Mo(s) -0.82 -2.03 0.05; Mo(s) 0.02 2.17 0.05; Mo(s) 1.63 -2.62 -0.70; Mo(s) 3.41 -0.51 0.05; Mo(s) 4.22 -3.01 -1.47; Mo(s) 2.51 -4.99 0.06; Mo(s) 5.00 -5.50 -0.67; Mo(s) 6.69 -3.48 0.11"}, "run_times": ["a search for a fragment's poses with the learned potential PET-MAD (93 atoms): 597 s on 16 vCPUs (AMD EPYC).", "relaxations with a learned potential, and not DFT (93 atoms): 28 s on one shared H100.", "rev-vdW-DF2 relaxation of a slab, 3 runs (84 to 93 atoms): 71 to 291 s each on 16 vCPUs (AMD EPYC, Intel Xeon).", "rev-vdW-DF2 single point on a slab, with a search for lower electronic states, 3 runs (84 to 93 atoms): 55 to 929 s each on 16 vCPUs (AMD EPYC, Intel Xeon).", "r²SCAN+rVV10 single point on a slab, with a search for lower electronic states, 2 runs (84 to 93 atoms): 183 to 412 s each on 16 vCPUs (AMD EPYC).", "optB88-vdW single point on a slab, with a search for lower electronic states, 2 runs (84 to 93 atoms): 81 to 269 s each on 16 vCPUs (Intel Xeon).", "RPBE single point on a slab, with a search for lower electronic states, 2 runs (84 to 93 atoms): 68 to 168 s each on 16 vCPUs (AMD EPYC, Intel Xeon).", "rev-vdW-DF2 force constants of an adsorbate by finite differences in the DFT code, 2 runs (93 atoms): 897 to 1,969 s each on 16 vCPUs (AMD EPYC, Intel Xeon)."]}